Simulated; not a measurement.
{"formula": "Ca2MgBiSb", "space_group": "Cmc2_1", "property": "piezoelectric response", "method": {"name": "r²SCAN+rVV10, from the Berry phases and stresses of strained cells, the Born charges and the vibrations at Γ, at 0 K, with the response to a field in r²SCAN", "program": "dft", "known_error": "In our tests of r²SCAN on three crystals like wurtzite, d₃₃ was 2 to 20% from the measured one, and a soft crystal's coefficients, or those whose electrons' and atoms' parts largely cancel, can be much further off."}, "notes": ["The coefficients are the independent ones of one domain, in Voigt's notation, with x along a and y in the plane of a and b. e is for a held strain, and d for a free crystal. Both change sign in the inverted crystal.", "The remaining notes are on the crystal's structure and ground state.", "The ground state's two gaps alone don't show whether spin–orbit coupling has inverted the bands.", "Without spin–orbit coupling, the gap in r²SCAN+rVV10 of a compound of Pb, Bi or Po can be far wider than the real one, as it is in PbTe and Bi₂Te₃.", "With spin–orbit coupling a gap in r²SCAN+rVV10 is usually too narrow, unless the bands are inverted, so it needn't be nearer the real one than the gap without."], "caution": "Some of these results are doubtful; see the notes after them.", "structure": {"cell": {"a": 4.685, "b": 17.576, "c": 7.301}, "sites": [["Ca", "4a", 0, 0.0218, 0], ["Ca", "4a", 0, 0.1953, 0.3023], ["Mg", "4a", 0, 0.4012, 0.1681], ["Bi", "4a", 0, 0.1784, 0.777], ["Sb", "4a", 0, 0.4356, 0.7814]], "relaxed_in": "r²SCAN+rVV10", "starting_structure": "a calculated one from the Open Quantum Materials Database"}, "values": {"largest_longitudinal_e_C_per_m2": 0.92, "largest_longitudinal_d_pC_per_N": 30.2, "largest_shear_d_pC_per_N": 37.8, "size_of_hydrostatic_d_pC_per_N": 13.5, "largest_longitudinal_g_mV_m_per_N": 118, "largest_thickness_coupling_k2_percent": 8.6, "largest_shear_thickness_coupling_k2_percent": 11.5, "largest_clamped_film_e31f_C_per_m2": 1.03, "largest_harvesting_figure_GPa": 4.4, "e_C_per_m2": {"e15": -0.04, "e24": -0.15, "e31": 0.23, "e32": -0.6, "e33": 0.92}, "d_pC_per_N": {"d15": -1.2, "d24": -8.1, "d31": 0.0, "d32": -16.7, "d33": 30.2}, "elastic_constants_GPa": {"C11": 92.3, "C12": 31.6, "C13": 25.0, "C22": 70.4, "C23": 19.2, "C33": 41.0, "C44": 19.2, "C55": 32.1, "C66": 36.1}}, "ground_state": {"method": "r²SCAN+rVV10", "program": "dft", "energy_above_hull_meV_per_atom": 0, "magnetic_order": "none"}, "notes_on_the_results": {"notes": ["The longitudinal e is largest in size along c, at +0.92 C/m². Of that, +0.11 comes from the electrons with the atoms held, and +0.81 from the atoms' shifts, to which the vibration at 60 cm⁻¹ (44% Bi, 39% Ca and 15% Sb, by kinetic energy) gives +1.02.", "A plate's most nearly longitudinal thickness vibration has a coupling k² of up to 8.6%, with the plate's normal along c. Along it, the static permittivity with the cell held is 24.6, and the stiffness against stretching is 41 GPa. A shear thickness vibration's k² is up to 11.5%, with the normal along (x, y, z) = (0.00, 0.53, 0.85). Its motion is along (x, y, z) = (0.00, 0.74, −0.68), with an e of 0.67 C/m² in size and a stiffness at zero field of 17.0 GPa. The static permittivity along that normal is 22.6.", "In a film that its substrate holds in the plane, the transverse coefficient e₃₁,f, which is the charge on its faces for a stretch in the plane, is up to 1.03 C/m² in size, with the film's normal along c. With that normal, e₃₁,f is −1.03 C/m² for a stretch along (x, y, z) = (0.00, 1.00, 0.00), against −0.33 for one across that. Of the −1.03, −0.03 comes from the electrons with the atoms held, and −1.00 from the atoms' shifts, to which the vibration at 60 cm⁻¹ (44% Bi, 39% Ca and 15% Sb, by kinetic energy) gives −0.76. The harvesting figure e₃₁,f²/ε is up to 4.4 GPa, with the normal along c, where the film's relative permittivity is 27.0.", "In size, the largest longitudinal d is 30.2 pC/N, along c. The largest voltage coefficient g of a plate with electrodes on its faces, which is d over the free crystal's permittivity, both along its normal, is 118 mV m/N, along c. The largest shear coefficient of any cut is 37.8 pC/N in size, with the field along (x, y, z) = (0.00, 0.56, 0.83), and the shear in a plane that contains the field. The hydrostatic coefficient, which is the polarisation that an equal pressure on all sides gives, is 13.5 pC/N in size. For a field along the polar axis, in whichever sense gives the larger result, the least of the three principal strain coefficients is −16.7 pC/N.", "Spin–orbit coupling more than halves the gap in r²SCAN+rVV10, so these values, which leave it out, may be far off."]}, "run_times": {"this_property": ["r²SCAN+rVV10 finite-difference Γ-point phonons with their ground state (10 atoms, 120 k-points): 1.8 min on 16 vCPUs (AMD EPYC).", "r²SCAN DFPT permittivity and Born charges with their ground state (10 atoms, 120 k-points, 360-point k-mesh for the density and further k-points of its own for the field's response): 82 s on 16 vCPUs (AMD EPYC).", "r²SCAN+rVV10 single point with Berry-phase polarisation, 7 runs (10 atoms, 700 k-points): 26 to 57 s each on 16 vCPUs, summing to 4.8 min.", "Together these used 2.1 vCPU-hours."]}}